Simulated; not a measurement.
{"material": "amorphous GeO₂", "defect": "O vacancy", "method": "These results are calculated by density functional theory, in the hybrid HSE06 unless a key names another functional. The film is modelled by 6 periodic cells, with no surface, which were chosen from 11 for a low energy and a wide gap. First the learned potential PET-MAD-S 1.6 quenched them from the melt at about 60 K/ps, with springs to keep hot anions from pairing. r²SCAN then aged each by keeping whichever of over 100 local disturbances lowered it, and r²SCAN+rVV10 relaxed it to zero stress. Plain r²SCAN then relaxed its atoms once more. Each site is a random O atom of a cell. The film only relaxes about the defect, and isn't melted or annealed with it. The search can move the defect by a bond or more, and to another place at each charge. Our plane-wave PAW DFT code relaxed each charge at fixed volume and spin, first in r²SCAN (500 eV) from distorted starts and from the neighbouring charges' structures, and then in HSE06 (450 eV) from the best of those, at the k-point (¼, ¼, ¼), with Γ too for the band edges. Spin–orbit coupling and zero-point motion are left out. Charged cells have Kumagai and Oba's correction, and vertical levels that of Gake et al., both in our own code, with the film's dielectric constants from perturbation theory in r²SCAN, at Γ in one to three of its cells.", "known_error": "In our tests, mostly on vacancies, H and main-group guests in oxides and nitrides, a site's thermodynamic level in HSE06 moved by 0.05 eV in VASP at the same structures (root mean square), by 0.2 in a cell four times as large, and by 0.2 with 60% more starts, which moved a mean of six sites by 0.1. Most hardly moved, and a few by 1 eV or more. Those starts moved HSE06's vertical levels by 0.4 eV, and formation energies in both HSE06 and r²SCAN by 0.2, apart from two sites in Si₃N₄. Where we compared them, HSE06's gaps of such cells lay from about 1.5 eV under measured ones (SiO₂ and AlN) to about 1 over (Nb₂O₅), so whether a level near an edge is in a real film's gap isn't settled.", "check_against_measurements": "In HSE06, eleven vertical levels in amorphous oxides were 0.9 eV from measured absorption, photoemission and detrapping energies (root mean square), which misses our bar of 0.6, though an absorption also has the attraction that these leave out. The error in a change was 1.2 eV, against 2.1 for predicting none. HSE06's thermodynamic levels in two silicate glasses failed against redox potentials in melts: under 80% of pairs were in order, and changes were worse than predicting none. A melt compensates each charge and these cells don't, and the errors follow the defect's charge, by about 1 eV for each unit.", "definitions": "A level is the Fermi level at which two relaxed charges are equal in energy, whatever barrier lies between them. A vertical level keeps the atoms of its first charge, and has no attraction between electron and hole. Each method's edges are its own highest filled and lowest empty levels of the same cell with nothing added. They can be tail states, and they and the film's own traps can lie on the miscoordinated atoms that a fast quench leaves. U is the level at which a charge gains an electron less that at which it loses one. It is given only at sites where every carrier is on or beside the defect, so its mean needn't be the difference of the mean levels. A carrier counts as spread if under about half of it lies in a sphere of 15 atoms' volume. So small a cell can't hold a shallow, hydrogen-like state. A state with no unpaired electron is spin-restricted. Each method has its own state of each charge, which is the lowest that it found, except that one with a spread carrier has to be 0.7 eV lower to count, and one with a carrier trapped elsewhere 0.5 eV. Charges that weren't tried can be lower, as the film itself can trap further carriers. A bond is any contact within 0.45 Å of the covalent radii's sum that no third atom bridges at over 80°. Formation energies have the Fermi level at the method's own valence edge, and exchange atoms with O₂ molecules. They leave out what the glass itself gained, where undoing the defect shows a gain. That as first relaxed is of the vacancy where it was made, with no search. An atom's spin or share is that in its Voronoi cell.", "charges_tried": ["+2", "+1", "0", "−1", "−2"], "site": "1 of 6", "place_angstrom": [0.75, 5.27, 5.72], "bonds_of_the_O_that_was_there_in_r2scan": "Ge at 1.74, Ge at 1.74 Å", "the_host_cells_atoms_by_number_of_bonds_in_r2scan": {"Ge": {"4": 36}, "O": {"2": 72}}, "structure_before_relaxing_made_from_the_r2scan_host": {"lattice_angstrom": [[11.444, -0.068, -0.373], [-0.068, 12.42, 0.459], [-0.373, 0.459, 12.699]], "positions_angstrom": {"Ge1": [3.76, 1.46, 8.54], "Ge2": [0.64, 10.19, 10.14], "Ge3": [9.76, 11.11, 5.65], "Ge4": [7.08, 12.01, 9.67], "Ge5": [5.91, 4.74, 8.58], "Ge6": [6.96, 0.12, 1.42], "Ge7": [3.32, 8.8, 7.38], "Ge8": [0.88, 7.41, 3.14], "Ge9": [10.49, 8.45, 7.55], "Ge10": [5.76, 1.45, 11.22], "Ge11": [6.03, 5.96, 5.7], "Ge12": [4.54, 4.21, 11.34], "Ge13": [0.27, 11.69, 3.42], "Ge14": [8.16, 3.76, 5.12], "Ge15": [1.44, 3.83, 12.11], "Ge16": [4.86, 7.42, 12.42], "Ge17": [2.68, 9.98, 2.54], "Ge18": [5.54, 9.24, 9.69], "Ge19": [11.09, 4.19, 6.23], "Ge20": [-0.17, 1.21, 6.78], "Ge21": [9.24, 10.26, 10.93], "Ge22": [9.39, 7.96, 2.38], "Ge23": [6.57, 2.08, 7.36], "Ge24": [7.41, 10.18, 3.67], "Ge25": [11.04, 1.77, 0.88], "Ge26": [1.26, 6.89, 6.11], "Ge27": [7.54, 7.35, 8.1], "Ge28": [8.21, 2.91, 2.11], "Ge29": [0.89, 6.27, 0.23], "Ge30": [9.81, 11.58, 0.73], "Ge31": [2.2, 9.34, 12.5], "Ge32": [4.9, 8.51, 4.62], "Ge33": [7.41, 5.89, 1.35], "Ge34": [0.74, 2.91, 9.08], "Ge35": [9.13, 7.42, 12.09], "Ge36": [1.94, 11.64, 7.79], "O37": [2.0, 11.35, 3.38], "O38": [0.73, 11.54, 9.04], "O39": [10.75, 7.72, 3.42], "O40": [8.85, 8.56, 10.79], "O41": [8.56, 11.0, 12.35], "O42": [9.99, 7.98, 0.74], "O43": [-0.13, 2.69, 5.87], "O44": [2.2, 10.05, 10.9], "O45": [10.34, 1.03, 12.32], "O46": [4.0, 8.82, 8.98], "O47": [7.2, 0.84, 10.44], "O48": [-0.19, 7.68, 6.62], "O49": [9.27, 7.39, 8.2], "O50": [3.12, 3.36, 11.92], "O51": [4.82, 2.18, 7.36], "O52": [8.93, 3.19, 3.67], "O53": [0.53, 3.16, 10.78], "O54": [8.59, 9.48, 2.59], "O55": [8.43, 6.52, 2.62], "O56": [9.79, 12.65, 6.44], "O57": [5.65, 8.4, 11.22], "O58": [6.99, 0.42, 7.7], "O59": [0.22, 4.37, 8.26], "O60": [11.0, 10.74, 1.7], "O61": [6.97, 1.68, 2.2], "O62": [11.59, 8.7, 8.89], "O63": [5.23, 5.09, 7.0], "O64": [6.9, 4.88, 4.66], "O65": [10.4, 6.26, 11.86], "O66": [4.81, 5.71, 12.12], "O67": [1.22, 12.79, 6.71], "O68": [9.61, 2.77, 1.06], "O69": [6.83, 8.86, 8.59], "O70": [6.88, 6.09, 9.13], "O71": [2.57, 7.23, 7.22], "O72": [4.83, 6.77, 4.71], "O73": [4.55, 9.16, 6.2], "O74": [8.69, -0.15, 1.33], "O75": [0.0, 0.98, 2.76], "O76": [1.9, 7.39, 4.55], "O77": [6.58, 8.83, 4.34], "O78": [4.05, 9.3, 3.34], "O79": [2.1, 10.03, 7.13], "O80": [0.99, 2.8, 0.84], "O81": [7.37, 2.39, 5.86], "O82": [7.71, 6.5, 12.42], "O83": [2.35, 2.47, 8.58], "O84": [0.73, 8.37, 12.38], "O85": [6.99, 3.35, 8.51], "O86": [9.37, 4.56, 6.12], "O87": [4.39, 1.25, 10.16], "O88": [9.79, 9.9, 6.9], "O89": [6.29, 11.24, 2.87], "O90": [8.56, 11.1, 9.56], "O91": [7.15, 7.08, 6.42], "O92": [11.1, 10.93, 4.53], "O93": [5.89, 3.14, 11.66], "O94": [1.48, 8.75, 2.23], "O95": [4.52, 4.48, 9.6], "O96": [3.01, 10.24, 0.84], "O97": [10.94, 10.61, 10.99], "O98": [3.29, 8.02, 12.79], "O99": [8.21, 11.12, 4.89], "O100": [0.92, 6.08, 1.99], "O101": [5.96, 0.07, 0.0], "O102": [3.44, 12.25, 8.41], "O103": [5.73, 10.94, 10.03], "O104": [7.15, 4.21, 1.62], "O105": [1.58, 5.57, 12.19], "O106": [-0.32, 1.65, 8.48], "O107": [6.05, 6.98, 1.27]}}, "gap_in_hse06_ev": 5.41, "gap_in_r2scan_ev": 4.13, "levels": [{"charges": "+2/+1", "above_valence_edge_in_hse06_ev": 2.93, "below_conduction_edge_in_hse06_ev": 2.48, "above_valence_edge_in_r2scan_ev": 1.92}, {"charges": "+1/0", "above_valence_edge_in_hse06_ev": 2.12, "below_conduction_edge_in_hse06_ev": 3.29, "above_valence_edge_in_r2scan_ev": 1.29}, {"charges": "0/−1", "above_valence_edge_in_hse06_ev": 5.43, "below_conduction_edge_in_hse06_ev": -0.02, "above_valence_edge_in_r2scan_ev": 4.38, "notes_on_hse06": ["Here it lies above the conduction edge, so charge −1 is at best metastable."]}, {"charges": "−1/−2", "above_valence_edge_in_hse06_ev": 5.1, "below_conduction_edge_in_hse06_ev": 0.31, "above_valence_edge_in_r2scan_ev": 4.09}, {"charges": "+2/0", "above_valence_edge_in_hse06_ev": 2.52, "below_conduction_edge_in_hse06_ev": 2.89, "above_valence_edge_in_r2scan_ev": 1.6}, {"charges": "0/−2", "above_valence_edge_in_hse06_ev": 5.26, "below_conduction_edge_in_hse06_ev": 0.14, "above_valence_edge_in_r2scan_ev": 4.24}], "vertical_levels": [{"from_charge": "+1", "to_charge": "+2", "above_valence_edge_in_hse06_ev": -0.34, "below_conduction_edge_in_hse06_ev": 5.75, "notes_on_hse06": ["Here it lies within the valence band."]}, {"from_charge": "+1", "to_charge": "0", "above_valence_edge_in_hse06_ev": 3.67, "below_conduction_edge_in_hse06_ev": 1.74}, {"from_charge": "0", "to_charge": "+1", "above_valence_edge_in_hse06_ev": -0.12, "below_conduction_edge_in_hse06_ev": 5.53, "notes_on_hse06": ["Here it lies within the valence band."]}, {"from_charge": "−1", "to_charge": "0", "above_valence_edge_in_hse06_ev": 3.66, "below_conduction_edge_in_hse06_ev": 1.75}, {"from_charge": "−1", "to_charge": "−2", "above_valence_edge_in_hse06_ev": 6.59, "below_conduction_edge_in_hse06_ev": -1.18, "notes_on_hse06": ["Here it lies within the conduction band."]}, {"from_charge": "−2", "to_charge": "−1", "above_valence_edge_in_hse06_ev": 3.53, "below_conduction_edge_in_hse06_ev": 1.88}], "u_by_charge_in_hse06_ev": {"+1": -0.81, "0": 3.31, "−1": -0.33}, "neutral_formation_energy_as_first_relaxed_in_hse06_ev": 2.68, "neutral_formation_energy_as_first_relaxed_in_r2scan_ev": 2.84, "states_in_hse06": [{"charge": "+2", "unpaired_electrons": 0, "lowest_of_the_charges_tried_at_fermi_levels": "below 2.52 eV", "formation_energy_in_hse06_ev": -2.36, "formation_energy_in_r2scan_ev": -0.36, "correction_included_in_hse06_ev": 0.92, "O_atoms_that_moved_over_1.2_angstrom_and_may_have_moved_the_defect": 4, "unpaired_electrons_tried_in_either_method": [0], "starts": {"HSE06": 1, "r²SCAN": 12}, "largest_force_ev_per_angstrom": 0.008, "relaxed_positions_of_atoms_that_moved_over_0.15_angstrom": {"Ge2": [0.6, 10.37, 10.19], "Ge3": [9.68, 11.19, 5.77], "Ge7": [3.28, 8.69, 7.55], "Ge8": [0.77, 7.06, 3.59], "Ge13": [0.35, 11.9, 3.23], "Ge14": [8.1, 3.63, 4.94], "Ge15": [1.56, 4.18, 11.9], "Ge17": [2.67, 9.77, 2.92], "Ge19": [10.88, 3.52, 6.32], "Ge20": [0.1, 0.81, 5.74], "Ge22": [9.37, 8.0, 2.53], "Ge23": [6.64, 2.01, 7.24], "Ge24": [7.42, 10.29, 3.78], "Ge25": [11.02, 1.82, 0.52], "Ge26": [1.21, 6.39, 6.63], "Ge28": [8.21, 2.91, 1.94], "Ge29": [0.85, 6.31, 0.53], "Ge32": [5.0, 8.6, 4.79], "Ge34": [1.12, 3.46, 8.78], "O37": [1.88, 11.19, 3.6], "O38": [0.84, 11.7, 9.09], "O39": [10.72, 7.8, 3.6], "O42": [9.93, 8.03, 0.88], "O43": [0.0, 2.51, 5.43], "O44": [2.08, 10.12, 11.07], "O45": [10.24, 0.95, 12.16], "O46": [3.91, 8.79, 9.16], "O48": [-0.22, 7.26, 6.98], "O49": [9.18, 7.62, 8.31], "O50": [3.15, 3.49, 11.81], "O52": [8.92, 3.09, 3.52], "O53": [1.02, 4.37, 10.21], "O54": [8.65, 9.56, 2.82], "O55": [8.34, 6.62, 2.72], "O56": [10.14, 12.54, 6.77], "O57": [5.78, 8.48, 11.26], "O59": [0.87, 4.67, 7.27], "O61": [6.94, 1.72, 2.02], "O62": [11.55, 8.91, 8.89], "O65": [10.46, 6.34, 11.98], "O66": [4.87, 5.8, 11.84], "O67": [1.62, 12.73, 6.58], "O68": [9.6, 2.78, 0.88], "O69": [6.67, 8.82, 8.51], "O71": [2.6, 7.08, 7.37], "O72": [4.96, 6.86, 4.66], "O73": [4.53, 9.0, 6.42], "O75": [0.34, 1.16, 2.34], "O76": [1.25, 6.04, 4.95], "O77": [6.67, 9.05, 4.68], "O78": [4.24, 9.63, 3.63], "O79": [2.09, 9.95, 7.28], "O80": [0.79, 2.82, 0.11], "O81": [7.37, 2.24, 5.69], "O83": [2.35, 2.33, 8.45], "O84": [0.71, 8.47, 12.96], "O85": [7.1, 3.36, 8.27], "O86": [9.41, 4.3, 5.96], "O88": [10.09, 9.66, 6.41], "O91": [7.27, 6.96, 6.4], "O92": [10.99, 11.93, 4.52], "O94": [1.99, 8.26, 3.43], "O95": [4.61, 4.31, 9.49], "O96": [2.79, 10.04, 1.21], "O98": [3.34, 8.08, 12.62], "O99": [8.2, 11.35, 4.96], "O100": [0.68, 5.98, 2.24], "O105": [1.72, 5.76, 12.56], "O106": [-0.39, 2.76, 8.22]}}, {"charge": "+1", "unpaired_electrons": 1, "carriers": "on or beside the defect", "formation_energy_in_hse06_ev": 0.57, "formation_energy_in_r2scan_ev": 1.55, "correction_included_in_hse06_ev": 0.2, "O_atoms_that_moved_over_1.2_angstrom_and_may_have_moved_the_defect": 3, "atoms_with_most_spin": [{"atom": "Ge19", "spin": 0.57, "from_where_the_vacancy_was_made_angstrom": 2.3, "bonds": "O at 1.73, O at 1.79, O at 1.99 Å"}, {"atom": "O86", "spin": 0.12, "from_where_the_vacancy_was_made_angstrom": 3.0, "bonds": "Ge at 1.77, Ge at 1.79 Å"}], "unpaired_electrons_tried_in_either_method": [1], "starts": {"HSE06": 1, "r²SCAN": 22}, "largest_force_ev_per_angstrom": 0.006, "relaxed_positions_of_atoms_that_moved_over_0.15_angstrom": {"Ge2": [0.56, 10.38, 10.22], "Ge3": [9.87, 11.32, 5.7], "Ge5": [6.01, 4.69, 8.44], "Ge7": [3.2, 8.95, 7.42], "Ge8": [0.76, 7.03, 3.63], "Ge14": [7.84, 3.68, 4.97], "Ge15": [1.44, 4.03, 11.82], "Ge16": [4.88, 7.39, 12.25], "Ge17": [2.68, 9.72, 2.87], "Ge19": [10.49, 3.91, 4.37], "Ge20": [-0.05, 1.54, 6.54], "Ge23": [6.6, 1.98, 7.22], "Ge24": [7.5, 10.31, 3.86], "Ge25": [11.05, 1.69, 0.58], "Ge26": [1.22, 6.44, 6.72], "Ge28": [8.21, 2.89, 1.83], "Ge29": [0.84, 6.21, 0.52], "Ge32": [5.0, 8.75, 4.81], "Ge34": [1.06, 3.56, 8.62], "Ge36": [1.87, 11.78, 7.88], "O37": [1.98, 11.21, 3.43], "O38": [0.71, 11.76, 9.19], "O39": [10.66, 7.72, 3.58], "O43": [0.0, 2.58, 5.11], "O44": [2.06, 10.1, 11.07], "O45": [10.23, 0.9, 12.15], "O46": [3.86, 8.91, 9.03], "O48": [-0.13, 7.5, 6.9], "O49": [9.22, 7.59, 8.26], "O50": [3.08, 3.45, 11.7], "O52": [8.84, 3.2, 3.51], "O53": [0.67, 4.03, 10.25], "O54": [8.58, 9.5, 2.76], "O56": [9.96, 12.81, 6.6], "O58": [7.13, 0.37, 7.59], "O59": [1.24, 4.97, 7.62], "O61": [6.99, 1.68, 2.03], "O62": [11.54, 8.89, 8.96], "O64": [6.65, 4.84, 4.55], "O65": [10.4, 6.24, 12.04], "O66": [4.91, 5.7, 11.87], "O67": [1.33, 13.01, 6.78], "O69": [6.63, 8.76, 8.41], "O71": [2.67, 7.34, 7.05], "O72": [4.86, 7.0, 4.79], "O73": [4.42, 9.42, 6.3], "O75": [0.17, 1.0, 2.45], "O76": [1.08, 5.97, 5.01], "O77": [6.69, 9.09, 4.76], "O78": [4.3, 9.54, 3.45], "O79": [1.93, 10.14, 7.27], "O80": [0.9, 2.69, 0.3], "O81": [7.15, 2.23, 5.58], "O84": [0.68, 8.36, 12.92], "O85": [7.15, 3.38, 8.13], "O86": [9.34, 4.28, 5.69], "O88": [9.95, 9.94, 6.75], "O91": [7.31, 6.88, 6.37], "O92": [11.15, 11.26, 4.53], "O94": [1.95, 8.27, 3.5], "O95": [4.7, 4.25, 9.49], "O96": [2.83, 9.89, 1.15], "O98": [3.27, 7.93, 12.45], "O99": [8.33, 11.39, 4.93], "O100": [0.72, 5.94, 2.26], "O101": [6.05, -0.08, -0.04], "O105": [1.63, 5.63, 12.47], "O106": [-0.21, 2.57, 7.94], "O107": [5.94, 6.93, 1.17]}}, {"charge": "0", "unpaired_electrons": 0, "carriers": "on or beside the defect", "lowest_of_the_charges_tried_at_fermi_levels": "above 2.52 eV and below 5.26 eV", "formation_energy_in_hse06_ev": 2.68, "formation_energy_in_r2scan_ev": 2.84, "shortest_new_or_shortened_unbridged_contacts_between_the_films_cations": ["Ge19–Ge26 at 2.47 Å"], "unpaired_electrons_tried_in_either_method": [0, 2], "starts": {"HSE06": 1, "r²SCAN": 32}, "largest_force_ev_per_angstrom": 0.052, "relaxed_positions_of_atoms_that_moved_over_0.15_angstrom": {"Ge2": [0.62, 10.35, 10.09], "Ge3": [9.82, 11.41, 5.56], "Ge7": [3.1, 8.75, 7.42], "Ge8": [0.82, 7.14, 3.25], "Ge9": [10.48, 8.75, 7.43], "Ge17": [2.58, 9.84, 2.67], "Ge19": [11.22, 4.5, 6.35], "Ge20": [0.0, 1.51, 6.58], "Ge22": [9.3, 7.86, 2.56], "Ge24": [7.46, 10.25, 3.82], "Ge26": [0.92, 6.72, 6.28], "Ge33": [7.24, 5.91, 1.41], "Ge35": [9.06, 7.44, 12.24], "O38": [0.85, 11.74, 9.09], "O39": [10.62, 7.15, 3.43], "O42": [9.83, 8.0, 0.9], "O43": [0.29, 3.1, 5.89], "O46": [3.83, 8.8, 9.0], "O48": [-0.26, 8.02, 6.44], "O49": [9.26, 7.73, 8.13], "O53": [0.57, 3.01, 10.78], "O54": [8.78, 9.44, 3.01], "O55": [8.08, 6.64, 2.74], "O56": [9.96, 13.07, 6.08], "O59": [0.3, 4.46, 8.41], "O60": [11.07, 10.83, 1.59], "O62": [11.59, 8.9, 8.78], "O65": [10.3, 6.24, 12.04], "O67": [1.3, 12.9, 6.63], "O69": [6.65, 8.82, 8.5], "O70": [7.05, 6.09, 9.08], "O71": [2.26, 7.22, 7.31], "O72": [4.97, 6.76, 4.66], "O73": [4.36, 9.0, 6.26], "O76": [1.68, 6.68, 4.69], "O77": [6.53, 9.05, 4.61], "O84": [0.61, 8.38, 12.54], "O88": [9.95, 10.32, 6.92], "O90": [8.45, 10.99, 9.57], "O94": [1.25, 8.74, 2.8], "O96": [2.88, 9.99, 0.96], "O98": [3.16, 7.89, 12.52], "O99": [8.21, 11.34, 4.95], "O100": [1.1, 6.0, 1.96], "O105": [1.46, 5.57, 12.02], "O106": [-0.28, 1.77, 8.29], "O107": [5.86, 6.97, 1.23]}}, {"charge": "−1", "unpaired_electrons": 1, "carriers": "on or beside the defect", "formation_energy_in_hse06_ev": 8.11, "formation_energy_in_r2scan_ev": 7.22, "correction_included_in_hse06_ev": 0.32, "shortest_new_or_shortened_unbridged_contacts_between_the_films_cations": ["Ge19–Ge26 at 2.67 Å"], "atoms_with_most_spin": [{"atom": "Ge26", "spin": 0.34, "from_where_the_vacancy_was_made_angstrom": 1.5, "bonds": "O at 1.81, O at 1.82, O at 1.82, Ge at 2.67 Å"}, {"atom": "Ge19", "spin": 0.3, "from_where_the_vacancy_was_made_angstrom": 1.6, "bonds": "O at 1.81, O at 1.83, O at 1.85, Ge at 2.67 Å"}], "unpaired_electrons_tried_in_either_method": [1], "starts": {"HSE06": 1, "r²SCAN": 32}, "largest_force_ev_per_angstrom": 0.006, "relaxed_positions_of_atoms_that_moved_over_0.15_angstrom": {"Ge8": [0.85, 7.17, 3.32], "Ge9": [10.61, 8.46, 7.45], "Ge14": [8.05, 3.62, 5.17], "Ge17": [2.63, 9.86, 2.65], "Ge19": [10.98, 4.43, 6.18], "Ge20": [-0.12, 1.37, 6.7], "Ge26": [1.32, 6.49, 6.39], "O39": [10.68, 7.49, 3.5], "O43": [0.05, 2.89, 5.9], "O46": [4.01, 8.99, 8.96], "O48": [0.08, 7.8, 6.58], "O49": [9.34, 7.43, 8.06], "O54": [8.71, 9.48, 2.7], "O56": [9.86, 12.79, 6.32], "O70": [7.03, 6.02, 9.06], "O71": [2.75, 7.27, 7.19], "O76": [1.8, 6.69, 4.66], "O81": [7.06, 2.28, 5.74], "O83": [2.32, 2.58, 8.71], "O84": [0.69, 8.37, 12.54], "O86": [9.16, 4.16, 6.37], "O88": [9.94, 9.98, 6.9], "O94": [1.41, 8.65, 2.62], "O96": [2.91, 10.1, 0.94]}}, {"charge": "−2", "unpaired_electrons": 0, "carriers": "on or beside the defect", "lowest_of_the_charges_tried_at_fermi_levels": "above 5.26 eV", "formation_energy_in_hse06_ev": 13.21, "formation_energy_in_r2scan_ev": 11.31, "correction_included_in_hse06_ev": 1.21, "O_atoms_that_moved_over_1.2_angstrom_and_may_have_moved_the_defect": 4, "unpaired_electrons_tried_in_either_method": [0], "starts": {"HSE06": 1, "r²SCAN": 19}, "largest_force_ev_per_angstrom": 0.009, "relaxed_positions_of_atoms_that_moved_over_0.15_angstrom": {"Ge1": [3.32, 1.68, 8.87], "Ge2": [0.75, 9.86, 9.88], "Ge3": [9.83, 10.96, 5.81], "Ge5": [5.77, 4.66, 8.51], "Ge7": [3.7, 9.49, 6.96], "Ge8": [0.87, 7.07, 3.43], "Ge9": [10.59, 8.14, 7.47], "Ge11": [5.87, 5.91, 5.64], "Ge14": [7.66, 3.48, 5.19], "Ge17": [2.67, 9.78, 2.66], "Ge18": [5.51, 9.12, 9.54], "Ge19": [10.52, 4.42, 6.12], "Ge20": [-0.3, 1.31, 6.86], "Ge21": [9.37, 10.38, 10.69], "Ge22": [9.51, 8.02, 2.31], "Ge23": [6.0, 1.86, 7.25], "Ge24": [7.57, 10.15, 3.63], "Ge25": [11.14, 1.77, 1.01], "Ge26": [1.82, 6.81, 6.54], "Ge27": [7.56, 7.17, 7.99], "Ge29": [0.77, 6.26, 0.34], "Ge32": [5.11, 8.58, 4.52], "Ge34": [0.47, 3.12, 9.13], "Ge35": [9.15, 7.54, 11.98], "Ge36": [2.0, 11.86, 7.78], "O37": [2.0, 11.17, 3.48], "O38": [1.0, 10.53, 8.3], "O40": [8.92, 8.69, 10.69], "O41": [8.84, 11.1, 12.18], "O43": [-0.46, 2.74, 5.97], "O44": [2.21, 9.82, 10.84], "O45": [10.48, 1.08, 12.41], "O46": [4.05, 8.93, 8.6], "O48": [0.1, 7.55, 6.62], "O49": [9.27, 7.12, 8.01], "O51": [4.26, 1.82, 7.4], "O52": [8.61, 3.0, 3.81], "O53": [0.31, 3.32, 10.88], "O54": [8.75, 9.57, 2.49], "O55": [8.53, 6.59, 2.5], "O56": [9.83, 12.45, 6.7], "O57": [5.43, 8.17, 10.99], "O58": [6.65, 0.29, 7.62], "O59": [-0.26, 4.41, 8.27], "O61": [6.96, 1.71, 1.98], "O62": [11.44, 8.31, 9.03], "O63": [5.07, 5.06, 6.96], "O64": [6.62, 4.77, 4.57], "O66": [4.72, 5.65, 12.26], "O67": [1.14, 12.97, 6.78], "O68": [9.72, 2.77, 1.25], "O69": [6.9, 8.66, 8.61], "O70": [6.93, 5.87, 8.99], "O71": [2.56, 8.55, 6.11], "O73": [5.18, 9.43, 6.04], "O76": [1.62, 6.3, 4.74], "O77": [6.76, 8.67, 3.98], "O78": [4.24, 9.46, 3.31], "O79": [3.38, 11.21, 6.98], "O81": [6.51, 2.22, 5.64], "O82": [7.7, 6.65, 12.31], "O83": [2.23, 3.02, 8.92], "O84": [0.67, 8.38, 12.54], "O85": [6.49, 3.07, 8.45], "O86": [8.66, 3.94, 6.5], "O87": [4.29, 1.4, 10.29], "O88": [9.8, 9.63, 6.92], "O89": [6.45, 11.28, 2.91], "O90": [8.5, 11.21, 9.44], "O91": [7.04, 6.99, 6.34], "O94": [1.8, 8.31, 2.62], "O95": [4.47, 4.62, 9.66], "O96": [2.77, 10.13, 0.93], "O97": [11.06, 10.7, 10.5], "O99": [8.3, 10.96, 4.97], "O100": [0.6, 5.98, 2.05], "O102": [2.42, 12.59, 9.3], "O103": [5.74, 10.78, 10.03], "O104": [7.3, 4.28, 1.53], "O106": [-0.21, 1.58, 8.6]}}]}